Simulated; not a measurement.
{"formula": "Zr3Co2In2", "space_group": "Cmmm", "property": "electric field gradients and quadrupole couplings", "method": {"name": "r²SCAN", "program": "dft", "known_error": "In our tests on 74 crystals, none a known magnet or with a U, 83 quadrupole couplings lay typically 10% from the measured ones, but small ones can be far off, and in four salts with nearly degenerate d orbitals Fe's Mössbauer splittings were mostly 1.6 to 3 times too large."}, "notes": ["The gradients are for atoms at rest. Vzz is the tensor's principal value of largest size. A coupling is the size of eQVzz/h, for the isotope's tabulated quadrupole moment Q (Stone, IAEA, INDC(NDS)-0833, 2021). A site's number counts its element's sites in the structure's order.", "Spin–orbit coupling is left out, which can move the gradients at and beside In. In our tests it moved some heavy elements' by next to nothing, and Bi's in Bi₂Se₃ by over half.", "The gradients are those of the magnetic state, whose order, uneven filling of the orbitals or slight distortion can give a site a gradient or an asymmetry that the structure's symmetry forbids. Where it makes a site's atoms differ, the largest is given. An NQR line leaves out the hyperfine field of that order, which would split it.", "The remaining notes are on the crystal's structure and ground state.", "r²SCAN puts the magnetic metals Cr, Fe and Co too low in energy beside many of their compounds, so one that has been made can seem unstable, most of all where that element is among its competing phases.", "r²SCAN can give a metal moments that are too large, or that the real one lacks, and can choose the wrong order."], "caution": "Some of these results are doubtful; see the notes after them.", "values": {"sites": {"Zr1": {"Vzz_1e21_V_per_m2": -1.3, "asymmetry": 0.72, "isotope": "91Zr", "quadrupole_coupling_size_MHz": 5.55, "highest_NQR_line_MHz": 1.54}, "Zr2": {"Vzz_1e21_V_per_m2": 4.81, "asymmetry": 0.24, "isotope": "91Zr", "quadrupole_coupling_size_MHz": 20.5, "highest_NQR_line_MHz": 6.07}, "Co": {"Vzz_1e21_V_per_m2": 2.56, "asymmetry": 0.78, "isotope": "59Co", "quadrupole_coupling_size_MHz": 26.0, "highest_NQR_line_MHz": 5.22}, "In": {"Vzz_1e21_V_per_m2": -10.0, "asymmetry": 0.07, "Vzz_axis": "along b (towards a neighbouring Co)", "isotope": "115In", "quadrupole_coupling_size_MHz": 187, "highest_NQR_line_MHz": 31.2}}}, "structure": {"cell": {"a": 3.449, "b": 21.664, "c": 3.561}, "sites": [["Zr", "2a", 0, 0, 0], ["Zr", "4i", 0, 0.176, 0], ["Co", "4j", 0, 0.285, 0.5], ["In", "4j", 0, 0.4133, 0.5]], "relaxed_in": "r²SCAN", "starting_structure": "a calculated one from the Alexandria database"}, "ground_state": {"method": "r²SCAN", "program": "dft", "energy_above_hull_meV_per_atom": 59, "magnetic_order": "antiferromagnetic"}, "notes_on_the_results": {"notes": ["By Löwdin's projections, In's p orbital along the axis of Vzz holds 0.90 electrons, and the two across it 0.78 each on average. These counts move charge from anions to cations, so they compare only between sites with like neighbours, and to about 0.03 electron. In our tests an imbalance of under 0.2 electron followed the gradient poorly.", "At Zr1, Zr2 and Co, a coarser mesh of k-points may change the gradient by up to a quarter, or by 0.04 × 10²¹ V/m² where it is small."]}, "run_times": {"this_property": ["r²SCAN single point with electric field gradients, 2 runs (14 atoms, spin-polarised): 35 s (360 k-points) and 60 s (864 k-points) on 16 vCPUs (AMD EPYC).", "r²SCAN single point (14 atoms, 360 k-points, spin-polarised): 56 s on 16 vCPUs (AMD EPYC).", "Together these used 40 vCPU-minutes."]}}